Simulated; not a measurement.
{"formula": "Ca2UH8", "space_group": "Immm", "property": "band gap", "method": {"name": "HSE06, without phonons or spin–orbit coupling", "program": "dft", "known_error": "We have no test on such magnets, and in our tests on four magnetic dioxides of actinides HSE06 missed the measured gap by 0.3 eV on average."}, "notes": ["Whether the gap is direct is judged in the zone of the magnetic cell, which is 4 times as large as the crystal's primitive cell and folds its bands.", "Spin–orbit coupling, which is left out, splits a partly filled f shell, and may change this gap markedly.", "The remaining notes are on the crystal's structure and ground state.", "A partly filled 5f shell has several states in r²SCAN, and a calculation can end in one that is up to 0.1 eV per atom above the lowest, with another gap and another ranking of the magnetic orders.", "The ground state's moments on uranium are the spins alone, without the orbital moments that spin–orbit coupling brings. The real moments on uranium, and their order, may be quite different, or they may vanish.", "r²SCAN puts the filled 5f levels of uranium too high and the empty ones too low, so the real gap may be much wider than r²SCAN's.", "r²SCAN can choose the wrong magnetic order, or give one to a crystal that really has none."], "caution": "The crystal's structure or ground state is in some doubt; see the notes after the results.", "values": {"band_gap_eV": 2.25, "gap_type": "indirect, but nearly direct", "least_direct_gap_eV": 2.28, "band_gap_with_spin_orbit_eV": null}, "structure": {"cell": {"a": 3.569, "b": 5.565, "c": 11.068}, "sites": [["Ca", "4i", 0, 0, 0.3218], ["U", "2a", 0, 0, 0], ["H", "4h", 0, 0.2344, 0.5], ["H", "4j", 0.5, 0, 0.1368], ["H", "8l", 0, 0.2585, 0.152]], "relaxed_in": "r²SCAN", "starting_structure": "a calculated one from the Alexandria database"}, "ground_state": {"method": "r²SCAN", "program": "dft", "energy_above_hull_meV_per_atom": 0, "band_gap_eV": 0.77, "band_gap_with_spin_orbit_eV": 0.66, "magnetic_order": "antiferromagnetic"}, "notes_on_the_results": {"notes": ["HSE06 with spin–orbit coupling isn't set up here for magnets. The change that the coupling makes in r²SCAN would leave a gap of 2.14 eV, but what it does to this partly filled shell there needn't hold in HSE06.", "The remaining notes are on the crystal's structure and ground state.", "In its magnetic order, a distortion shifts atoms by up to 0.03 Å, which is averaged out in the structure that is given."]}, "run_times": {"this_property": ["HSE06 single point with band energies, 2 runs (44 atoms, 18 k-points, bands at 7 k-points, spin-polarised): 14 to 15 min each on 16 vCPUs (AMD EPYC).", "PBEsol+U single point, 2 runs (44 atoms, 8 k-points, spin-polarised): 21 to 28 s each on 4 vCPUs (AMD EPYC).", "PBEsol+U single point (44 atoms, 8 k-points, spin-polarised): 44 s on 16 vCPUs (AMD EPYC).", "PBEsol+U search for the lowest filling of the orbitals (44 atoms, 8 k-points, spin-polarised, light settings): 5.3 min on 4 vCPUs (AMD EPYC).", "Together these used 8.2 vCPU-hours."]}}